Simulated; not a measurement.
{"formula": "MgIn2Se4", "space_group": "Fd-3m", "property": "Bader charges", "method": {"name": "r²SCAN+rVV10, with Bader's analysis of the density", "program": "our DFT code", "known_error": "In our tests on over 100 crystals, our DFT code's and VASP's mean charges of an element differed by 0.01 e in the median, and by about 0.3 e at most, in perchlorates, where our DFT code's match a calculation with all the electrons."}, "notes": ["A Bader charge is not an oxidation state: in a salt it's usually smaller, and in an alloy it also counts how the atoms share the space.", "Our own script averages the atoms' charges, and gives any maximum of the density on a bond between two like atoms of a non-metal or metalloid to those atoms.", "The remaining notes are on the crystal's structure and ground state.", "The gap in r²SCAN+rVV10 is typically 20 to 30% too narrow, by our tests."], "caution": "The crystal's structure or ground state is in some doubt; see the notes after the results.", "structure": {"origin_choice": 2, "cell": {"a": 11.287}, "sites": [["Mg", "8a", 0.125, 0.125, 0.125], ["In", "16d", 0.5, 0.5, 0.5], ["Se", "32e", 0.257, 0.257, 0.257]], "relaxed_in": "r²SCAN+rVV10", "starting_structure": "a calculated one from the Alexandria database"}, "values": {"mean_charges_e": {"Mg": 1.65, "In": 1.29, "Se": -1.06}, "mean_basin_volumes_Å3": {"Mg": 7.1, "In": 16.4, "Se": 34.9}}, "ground_state": {"method": "r²SCAN+rVV10", "program": "our DFT code", "energy_above_hull_meV_per_atom": 10, "magnetic_order": "none"}, "notes_on_the_results": {"notes": ["The remaining notes are on the crystal's structure and ground state.", "The crystal lies 10 meV per atom above another structure of this formula, one from the Materials Project in space group P-1."]}, "run_times": {"this_property": ["Our DFT code, r²SCAN+rVV10 single point with Bader charges (14 atoms, 5×5×5 k-mesh): 50 s on 4 vCPUs (Intel Xeon)."]}}